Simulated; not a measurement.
{"formula": "Nd2ZnMnO6", "space_group": "C2/m", "property": "band gap", "method": {"name": "HSE06, without phonons or spin–orbit coupling", "program": "our DFT code", "known_error": "In our tests on 44 magnetic insulators of 3d metals, HSE06 missed the measured gap, mostly an edge of absorption, by 0.7 eV on average, and was usually too wide."}, "notes": ["Whether the gap is direct is judged in the zone of the magnetic cell, which is twice as large as the crystal's primitive cell and folds its bands.", "Real 4f levels can lie within the gap, and absorb light below it.", "Excitations within a partly filled d shell can absorb light far below this gap.", "The remaining notes are on the crystal's structure and ground state.", "Nd is calculated as trivalent, with its 4f electrons held in the core, so their moment and levels are left out. Its PAW file is pslibrary's, regenerated with an added f projector that was set by agreement with VASP.", "r²SCAN+U can choose the wrong magnetic order, or give one to a crystal that really has none."], "values": {"band_gap_eV": 3.49, "gap_type": "indirect", "least_direct_gap_eV": 3.67, "sizes_of_the_largest_moments_within_atomic_spheres_μB": {"Mn": 2.62}}, "structure": {"cell": {"a": 9.447, "b": 5.396, "c": 5.516, "beta": 124.97}, "sites": [["Nd", "4i", 0.2491, 0, 0.7381], ["Zn", "2a", 0, 0, 0], ["Mn", "2d", 0, 0.5, 0.5], ["O", "4i", 0.2621, 0, 0.1758], ["O", "8j", 0.0492, 0.2566, 0.3109]], "relaxed_in": "r²SCAN+U (U = 1.7 eV on Mn)", "starting_structure": "a calculated one from the Alexandria database"}, "ground_state": {"method": "r²SCAN+U", "program": "our DFT code", "energy_above_hull_meV_per_atom": 0, "band_gap_eV": 2.36, "magnetic_order_without_4f_moments": "antiferromagnetic"}, "run_times": {"this_property": ["Our DFT code, HSE06 single point (20 atoms, 32 k-points, spin-polarised): 4.6 min on 16 vCPUs (Intel Xeon)."]}}